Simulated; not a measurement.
{"formula": "K2ZnSi2O6", "space_group": "C222_1", "property": "infrared spectrum", "method": {"name": "r²SCAN, from the harmonic vibrations at Γ and the Born charges", "program": "dft", "known_error": "In our tests of r²SCAN on 200 measured infrared and Raman lines of 41 crystals, half of the frequencies were within 1.6% and nine in ten within 7%, soft ones worst, but no intensity was compared with a measurement."}, "notes": ["By symmetry, the optical modes are 15A, seen in Raman spectra alone; and 17B1 + 15B2 + 16B3, seen in both Raman and infrared spectra.", "Only a few kinds of bond are examined in naming a mode's motion, so it may also stretch others.", "The lines are at their harmonic, transverse frequencies. Stability away from Γ wasn't calculated. Intensities are areas, averaged over directions and for a mole of the formula as it's written. A relative one has the largest as 100, and is null where symmetry forbids the line. Brackets give the direction of the field that is absorbed. Only the main shares of the kinetic energy are given.", "The remaining notes are on the crystal's structure and ground state.", "The gap in r²SCAN is typically 20 to 30% too narrow, by our tests."], "caution": "Some of these results are doubtful; see the notes after them.", "structure": {"cell": {"a": 6.297, "b": 9.543, "c": 10.438}, "sites": [["K", "8c", 0.1089, 0.1736, 0.4248], ["Zn", "4b", 0, 0.8057, 0.25], ["Si", "8c", 0.1528, 0.4835, 0.637], ["O", "4a", 0.4844, 0, 0], ["O", "4b", 0, 0.451, 0.25], ["O", "8c", 0.1385, 0.0794, 0.8765], ["O", "8c", 0.2006, 0.3208, 0.6644]], "relaxed_in": "r²SCAN", "starting_structure": "a measured one from the Crystallography Open Database"}, "values": {"infrared_active_lines": 48, "strongest_line_cm-1": 990, "its_intensity_km_per_mol": 1134, "total_intensity_km_per_mol": 5966, "highest_polar_longitudinal_frequency_cm-1": 1079, "lines": [{"frequency_cm-1": 40, "symmetry": "B1 (∥ c)", "relative_intensity": 0, "raman_active": true, "kinetic_energy": "O 42%, K 22%, Zn 20%"}, {"frequency_cm-1": 67, "symmetry": "B1 (∥ c)", "relative_intensity": 0, "raman_active": true, "kinetic_energy": "K 62%, O 34%"}, {"frequency_cm-1": 75, "symmetry": "A", "relative_intensity": null, "raman_active": true, "kinetic_energy": "O 42%, Zn 33%, Si 16%"}, {"frequency_cm-1": 95, "symmetry": "B3 (∥ a)", "relative_intensity": 0, "raman_active": true, "kinetic_energy": "K 80%"}, {"frequency_cm-1": 96, "symmetry": "A", "relative_intensity": null, "raman_active": true, "kinetic_energy": "K 91%"}, {"frequency_cm-1": 96, "symmetry": "B2 (∥ b)", "relative_intensity": 5, "raman_active": true, "kinetic_energy": "K 79%"}, {"frequency_cm-1": 99, "symmetry": "B3 (∥ a)", "relative_intensity": 3, "raman_active": true, "kinetic_energy": "K 70%, O 19%"}, {"frequency_cm-1": 118, "symmetry": "B1 (∥ c)", "relative_intensity": 5, "raman_active": true, "kinetic_energy": "O 54%, K 41%"}, {"frequency_cm-1": 118, "symmetry": "A", "relative_intensity": null, "raman_active": true, "kinetic_energy": "K 95%"}, {"frequency_cm-1": 119, "symmetry": "B1 (∥ c)", "relative_intensity": 2, "raman_active": true, "kinetic_energy": "K 36%, Zn 34%, O 26%"}, {"frequency_cm-1": 128, "symmetry": "B2 (∥ b)", "relative_intensity": 0, "raman_active": true, "kinetic_energy": "K 55%, O 42%"}, {"frequency_cm-1": 128, "symmetry": "B3 (∥ a)", "relative_intensity": 0, "raman_active": true, "kinetic_energy": "K 37%, O 36%, Zn 20%"}, {"frequency_cm-1": 130, "symmetry": "B2 (∥ b)", "relative_intensity": 0, "raman_active": true, "kinetic_energy": "K 44%, O 41%"}, {"frequency_cm-1": 134, "symmetry": "B3 (∥ a)", "relative_intensity": 0, "raman_active": true, "kinetic_energy": "Zn 53%, O 37%"}, {"frequency_cm-1": 142, "symmetry": "A", "relative_intensity": null, "raman_active": true, "kinetic_energy": "K 88%"}, {"frequency_cm-1": 143, "symmetry": "B1 (∥ c)", "relative_intensity": 1, "raman_active": true, "kinetic_energy": "K 56%, O 24%, Si 16%"}, {"frequency_cm-1": 148, "symmetry": "B1 (∥ c)", "relative_intensity": 0, "raman_active": true, "kinetic_energy": "K 37%, O 36%, Zn 22%"}, {"frequency_cm-1": 156, "symmetry": "B2 (∥ b)", "relative_intensity": 0, "raman_active": true, "kinetic_energy": "K 70%, O 16%"}, {"frequency_cm-1": 163, "symmetry": "B3 (∥ a)", "relative_intensity": 9, "raman_active": true, "kinetic_energy": "K 78%"}, {"frequency_cm-1": 174, "symmetry": "A", "relative_intensity": null, "raman_active": true, "kinetic_energy": "O 47%, Zn 32%"}, {"frequency_cm-1": 180, "symmetry": "B2 (∥ b)", "relative_intensity": 8, "raman_active": true, "kinetic_energy": "O 46%, K 22%, Zn 21%"}, {"frequency_cm-1": 205, "symmetry": "B3 (∥ a)", "relative_intensity": 4, "raman_active": true, "kinetic_energy": "O 62%, Zn 28%"}, {"frequency_cm-1": 207, "symmetry": "A", "relative_intensity": null, "raman_active": true, "kinetic_energy": "O 73%"}, {"frequency_cm-1": 210, "symmetry": "B1 (∥ c)", "relative_intensity": 0, "raman_active": true, "kinetic_energy": "O 35%, Zn 31%, K 18%"}, {"frequency_cm-1": 227, "symmetry": "B2 (∥ b)", "relative_intensity": 9, "raman_active": true, "kinetic_energy": "O 78%"}, {"frequency_cm-1": 228, "symmetry": "B1 (∥ c)", "relative_intensity": 3, "raman_active": true, "kinetic_energy": "O 46%, Zn 37%, Si 16%"}, {"frequency_cm-1": 258, "symmetry": "A", "relative_intensity": null, "raman_active": true, "kinetic_energy": "O 86%"}, {"frequency_cm-1": 259, "symmetry": "B3 (∥ a)", "relative_intensity": 4, "raman_active": true, "kinetic_energy": "O 72%, Zn 24%"}, {"frequency_cm-1": 297, "symmetry": "B1 (∥ c)", "relative_intensity": 6, "raman_active": true, "kinetic_energy": "O 85%"}, {"frequency_cm-1": 322, "symmetry": "B3 (∥ a)", "relative_intensity": 0, "raman_active": true, "kinetic_energy": "O 62%, Si 31%"}, {"frequency_cm-1": 329, "symmetry": "B2 (∥ b)", "relative_intensity": 7, "raman_active": true, "kinetic_energy": "O 72%"}, {"frequency_cm-1": 362, "symmetry": "B3 (∥ a)", "relative_intensity": 4, "raman_active": true, "kinetic_energy": "O 76%, Si 23%"}, {"frequency_cm-1": 374, "symmetry": "B2 (∥ b)", "relative_intensity": 5, "raman_active": true, "kinetic_energy": "O 74%, Si 24%"}, {"frequency_cm-1": 377, "symmetry": "B1 (∥ c)", "relative_intensity": 0, "raman_active": true, "kinetic_energy": "O 85%"}, {"frequency_cm-1": 378, "symmetry": "A", "relative_intensity": null, "raman_active": true, "kinetic_energy": "O 66%, Si 26%"}, {"frequency_cm-1": 399, "symmetry": "B3 (∥ a)", "relative_intensity": 0, "raman_active": true, "kinetic_energy": "O 72%, Si 19%"}, {"frequency_cm-1": 407, "symmetry": "A", "relative_intensity": null, "raman_active": true, "kinetic_energy": "O 87%"}, {"frequency_cm-1": 441, "symmetry": "B2 (∥ b)", "relative_intensity": 0, "raman_active": true, "kinetic_energy": "O 73%, Si 25%"}, {"frequency_cm-1": 451, "symmetry": "B1 (∥ c)", "relative_intensity": 55, "raman_active": true, "kinetic_energy": "O 70%, Si 27%"}, {"frequency_cm-1": 465, "symmetry": "B3 (∥ a)", "relative_intensity": 16, "raman_active": true, "kinetic_energy": "O 75%, Si 18%"}, {"frequency_cm-1": 487, "symmetry": "A", "relative_intensity": null, "raman_active": true, "kinetic_energy": "O 88%"}, {"frequency_cm-1": 487, "symmetry": "B1 (∥ c)", "relative_intensity": 4, "raman_active": true, "kinetic_energy": "O 65%, Si 28%"}, {"frequency_cm-1": 499, "symmetry": "B2 (∥ b)", "relative_intensity": 0, "raman_active": true, "kinetic_energy": "O 82%"}, {"frequency_cm-1": 512, "symmetry": "B1 (∥ c)", "relative_intensity": 2, "raman_active": true, "kinetic_energy": "O 68%, Si 28%"}, {"frequency_cm-1": 533, "symmetry": "B2 (∥ b)", "relative_intensity": 0, "raman_active": true, "kinetic_energy": "O 79%, Si 19%"}, {"frequency_cm-1": 548, "symmetry": "A", "relative_intensity": null, "raman_active": true, "kinetic_energy": "O 81%, Si 17%"}, {"frequency_cm-1": 581, "symmetry": "B3 (∥ a)", "relative_intensity": 2, "raman_active": true, "kinetic_energy": "O 71%, Si 24%"}, {"frequency_cm-1": 682, "symmetry": "B2 (∥ b)", "relative_intensity": 11, "raman_active": true, "kinetic_energy": "O 54%, Si 46%"}, {"frequency_cm-1": 700, "symmetry": "A", "relative_intensity": null, "raman_active": true, "kinetic_energy": "O 70%, Si 30%"}, {"frequency_cm-1": 720, "symmetry": "B3 (∥ a)", "relative_intensity": 15, "raman_active": true, "kinetic_energy": "O 62%, Si 38%", "motion": "stretches Si–O"}, {"frequency_cm-1": 755, "symmetry": "A", "relative_intensity": null, "raman_active": true, "kinetic_energy": "Si 79%, O 21%", "motion": "stretches Si–O"}, {"frequency_cm-1": 850, "symmetry": "B1 (∥ c)", "relative_intensity": 85, "raman_active": true, "kinetic_energy": "O 77%, Si 22%", "motion": "stretches Si–O"}, {"frequency_cm-1": 900, "symmetry": "B1 (∥ c)", "relative_intensity": 9, "raman_active": true, "kinetic_energy": "O 84%, Si 16%", "motion": "stretches Si–O"}, {"frequency_cm-1": 930, "symmetry": "B3 (∥ a)", "relative_intensity": 56, "raman_active": true, "kinetic_energy": "O 69%, Si 31%", "motion": "stretches Si–O"}, {"frequency_cm-1": 931, "symmetry": "B2 (∥ b)", "relative_intensity": 0, "raman_active": true, "kinetic_energy": "O 70%, Si 30%", "motion": "stretches Si–O"}, {"frequency_cm-1": 958, "symmetry": "B2 (∥ b)", "relative_intensity": 28, "raman_active": true, "kinetic_energy": "O 72%, Si 28%", "motion": "stretches Si–O"}, {"frequency_cm-1": 977, "symmetry": "A", "relative_intensity": null, "raman_active": true, "kinetic_energy": "O 60%, Si 40%", "motion": "stretches Si–O"}, {"frequency_cm-1": 984, "symmetry": "B1 (∥ c)", "relative_intensity": 6, "raman_active": true, "kinetic_energy": "O 57%, Si 43%", "motion": "stretches Si–O"}, {"frequency_cm-1": 985, "symmetry": "B3 (∥ a)", "relative_intensity": 26, "raman_active": true, "kinetic_energy": "O 56%, Si 44%", "motion": "stretches Si–O"}, {"frequency_cm-1": 990, "symmetry": "B2 (∥ b)", "relative_intensity": 100, "raman_active": true, "kinetic_energy": "O 56%, Si 44%", "motion": "stretches Si–O"}, {"frequency_cm-1": 994, "symmetry": "A", "relative_intensity": null, "raman_active": true, "kinetic_energy": "O 62%, Si 38%", "motion": "stretches Si–O"}, {"frequency_cm-1": 1005, "symmetry": "B1 (∥ c)", "relative_intensity": 13, "raman_active": true, "kinetic_energy": "O 81%, Si 19%", "motion": "stretches Si–O"}, {"frequency_cm-1": 1041, "symmetry": "B3 (∥ a)", "relative_intensity": 19, "raman_active": true, "kinetic_energy": "O 78%, Si 22%", "motion": "stretches Si–O"}]}, "ground_state": {"method": "r²SCAN", "program": "dft", "energy_above_hull_meV_per_atom": 0, "magnetic_order": "none"}, "notes_on_the_results": {"notes": ["The second strongest line, at 850 cm⁻¹, is 85% as strong as the strongest, so a small error could make them change places.", "The Born charges, as means over directions and each element's atoms, are 1.20 for K, 1.98 for Zn, 3.00 for Si and −1.73 for O. A line's dipole needn't follow from the mean Born charges, since their principal values run from −2.82 to −0.97 for O."]}, "run_times": {"this_property": ["r²SCAN DFPT Γ-point phonons, permittivity and Born charges with their ground state (22 atoms, 32 k-points, further k-points of its own for the field's response): 43 s on 16 vCPUs (AMD EPYC)."]}}